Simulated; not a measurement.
{"material": "amorphous SiO₂/largely crystalline HfO₂ with an oxide layer of 75% Ac and 25% Ce", "family": "dipole layers between amorphous silica and largely crystalline hafnia", "design": {"dopant": "Ac", "codopant": "Ce", "share": 25}, "added_cations_1e14_per_cm2": {"Ac": 5.44, "Ce": 1.81}, "method": "Learned potentials made this structure. NEP89 quenched the two films, and PET-MAD relaxed them, and then, with every mass set to 25 u, melted the middle of the stack at 5000 K, held it at 3200 K for 4.5 ps, cooled it to 1400 K in 9 ps and then to 100 K, and relaxed it. r²SCAN at 500 eV (PAW, Γ point, dipole correction) then relaxed it for up to 12 steps, towards 0.12 eV/Å. Atoms tagged 0 stayed where the potentials put them, and those tagged 2 moved as one body. The undoped stacks' and crystalline oxides' values were calculated beforehand in the DFT code, with the same PAW files. A threshold shift is the vacuum step of a blank, which is the same stack with a layer of HfO₂, less this stack's.", "check_against_measurements": "This method missed its check: for six elements, differences between mean shifts were 0.32 V off, where 0.25 was allowed and predicting no change gives 0.44. That supports a large change's direction, and not its size. The other quantities are unchecked. No measured shift was compared for Ac. No measured shift was compared for Ce.", "limits": "There is no silicon channel, gate metal or fixed charge, and the layer was put at the interface by hand. The potentials have no explicit long-range electrostatics. PET-MAD's energies favour large dipoles more than r²SCAN's do, so it probably exaggerates differences between layers. The slab's free faces can set its gap. The melt's height is fixed by an assumed volume for each oxide, which the added thickness mostly repeats.", "note": "This is one small glass. Its step scatters from glass to glass by 0.6 to 1.2 V, depending on the layer, so only the mean of many is a prediction. A state's shares are as the DFT code divides it among the atoms, and another division would give other shares.", "zero_of_the_shifts": "The blank only adds HfO₂ to HfO₂, which should shift nothing, yet its vacuum step lies 0.26 ± 0.05 V from that of the stack with no layer, for an unknown cause. So the zero of these shifts is unsure by about that much, and those from the blank were mostly more negative than the measured ones.", "threshold_shift_of_all_cells_V": {"mean": -0.518, "standard_error": 0.067, "cells": 126, "mean_from_the_stack_with_no_layer": -0.249}, "r2SCAN": {"vacuum_step_hafnia_less_silica_eV": -0.625, "slab_gap_eV": 1.36, "highest_filled_state_shares": {"Si": 0.01, "O": 0.92, "Hf": 0.01, "Ac": 0.06, "Ce": 0.0}, "lowest_empty_state_shares": {"Si": 0.0, "O": 0.04, "Hf": 0.0, "Ac": 0.0, "Ce": 0.95}, "threshold_shift_V": -1.292, "largest_force_left_eV_per_angstrom": 0.077, "dopants": {"Ac": {"effective_coordination_number": 5.5, "oxygen_bond_angstrom": 2.504, "share_of_its_oxygens_on_Si": 0.43, "share_of_its_oxygens_on_Hf": 0.52}, "Ce": {"effective_coordination_number": 5.77, "oxygen_bond_angstrom": 2.281, "share_of_its_oxygens_on_Si": 0.0, "share_of_its_oxygens_on_Hf": 0.91}}, "Si_O_Si_bridges": 44, "oxygens_on_one_Si": 8, "O_O_bonds": 0}, "structure_from_the_learned_potentials": {"cell_angstrom": [10.5, 10.5, 30.0], "elements": "Si Si O O Si O Si O O O O O Si O O O Si O O O O Si O O Si O O O O O Si O O O O O O Si O O Si O O O Si O O O O O O Si O Si O O O Si O Si Si O Si Si Si Si Si O Si O Si O O O O Hf O Hf O O Hf O O Hf Hf Hf O Hf Hf O Hf O O O O O O O O Hf Hf O O O Hf Hf O Hf O O O O O Hf O O Hf Hf O O O Hf O O O O O Hf O O O Hf Hf O O O O Hf Hf Hf O O O O Ac Ac Ac Ac O O Ac O O O O O O O Ac O Ce O O Ce O", "tags": "111011001010100101001111001110011000111011100111001000000111101000000110222122221111121121111222212122212212221121122211112111211122212211212121111111111111111111111", "positions_angstrom": [[0.335, 8.036, 11.091], [9.421, 4.092, 11.766], [9.54, 7.531, 10.251], [8.092, 8.083, 7.962], [0.151, 2.648, 9.306], [6.604, 7.226, 10.482], [3.524, 4.917, 7.987], [3.116, 3.634, 7.043], [0.875, 0.41, 12.47], [4.098, 6.416, 5.496], [4.334, 3.128, 11.85], [0.769, 2.7, 6.066], [1.293, 0.346, 10.879], [2.774, 8.664, 6.465], [2.64, 6.227, 7.628], [7.526, 1.592, 10.092], [5.498, 5.743, 6.128], [10.35, 3.807, 10.442], [1.29, 6.825, 5.54], [4.812, 10.078, 6.06], [5.803, 8.311, 12.578], [4.281, 4.412, 10.935], [8.21, 5.219, 11.441], [2.885, 0.663, 10.716], [6.309, 0.128, 6.254], [5.06, 5.32, 7.634], [3.923, 7.711, 10.719], [10.181, 8.504, 12.539], [3.41, 4.521, 9.554], [6.863, 2.955, 7.697], [2.055, 2.389, 7.022], [5.037, 1.709, 9.355], [3.978, 4.004, 20.733], [10.346, 6.828, 7.881], [1.585, 2.335, 8.581], [8.13, 5.674, 8.975], [10.22, 10.147, 14.634], [7.759, 1.415, 11.753], [4.006, 5.613, 18.692], [6.619, 6.899, 6.072], [10.031, 10.1, 13.049], [0.136, 1.263, 10.17], [5.311, 9.824, 10.473], [3.594, 10.123, 8.495], [2.75, 7.057, 6.234], [1.447, 6.888, 11.269], [3.702, 5.549, 11.988], [8.618, 2.753, 12.172], [6.418, 1.572, 5.494], [9.166, 7.465, 5.64], [8.727, 0.148, 12.214], [3.431, 10.082, 6.888], [10.021, 4.987, 6.129], [7.791, 7.989, 6.354], [2.642, 0.963, 6.524], [6.151, 4.342, 5.52], [6.517, 0.387, 7.839], [2.981, 7.01, 11.874], [1.003, 9.326, 10.387], [4.216, 0.361, 9.785], [0.01, 5.058, 14.676], [9.66, 3.036, 8.05], [7.115, 5.672, 10.253], [9.029, 7.041, 8.801], [10.364, 6.546, 6.27], [6.956, 3.012, 6.064], [6.589, 1.735, 8.724], [8.534, 3.008, 5.667], [9.867, 3.431, 6.475], [5.845, 4.729, 10.426], [5.406, 8.278, 11.021], [7.341, 9.453, 5.801], [5.946, 7.491, 24.499], [8.338, 9.24, 22.492], [3.138, 0.49, 24.447], [3.183, 4.936, 16.52], [5.617, 2.241, 22.688], [9.755, 0.487, 22.978], [5.945, 0.492, 24.5], [3.088, 9.242, 22.49], [8.501, 8.469, 16.43], [1.665, 4.196, 17.588], [9.424, 4.024, 20.79], [5.373, 3.97, 19.001], [0.261, 4.02, 18.992], [7.089, 9.24, 24.077], [9.361, 5.63, 18.671], [3.135, 2.016, 20.393], [4.504, 7.491, 22.973], [5.881, 1.143, 15.934], [3.423, 9.253, 20.278], [1.477, 5.64, 15.055], [6.831, 3.963, 20.619], [5.617, 5.74, 22.687], [3.088, 2.242, 22.49], [0.696, 0.488, 24.503], [3.088, 5.744, 22.491], [3.099, 10.351, 15.006], [8.386, 3.992, 24.452], [3.008, 5.94, 20.376], [1.841, 5.738, 24.078], [5.945, 3.992, 24.501], [0.366, 9.24, 22.69], [4.298, 7.46, 20.851], [7.09, 5.74, 24.078], [1.841, 2.239, 24.078], [2.931, 7.846, 13.223], [7.09, 2.24, 24.078], [0.696, 3.989, 24.506], [3.136, 3.991, 24.446], [9.517, 7.378, 20.804], [7.098, 7.659, 20.027], [8.338, 2.242, 22.493], [0.153, 7.376, 19.07], [0.914, 0.611, 17.323], [3.138, 7.491, 24.449], [9.753, 7.488, 22.978], [4.504, 3.992, 22.974], [7.108, 0.481, 19.994], [2.059, 7.861, 19.556], [1.123, 5.589, 19.942], [8.03, 5.717, 20.33], [0.366, 5.739, 22.691], [1.3, 2.557, 19.889], [7.333, 9.375, 17.731], [7.594, 8.893, 14.73], [0.365, 2.239, 22.693], [8.096, 2.333, 20.293], [3.177, 3.415, 15.17], [9.498, 2.352, 18.734], [0.697, 7.489, 24.502], [1.842, 9.238, 24.077], [9.753, 3.988, 22.979], [4.56, 9.294, 18.599], [8.387, 7.491, 24.452], [8.387, 0.489, 24.45], [3.685, 6.924, 16.36], [8.213, 9.322, 20.349], [4.505, 0.492, 22.975], [0.3, 0.718, 19.154], [5.616, 9.242, 22.687], [9.492, 0.649, 20.877], [8.338, 5.743, 22.493], [7.258, 6.962, 16.608], [5.238, 3.216, 14.022], [1.921, 8.213, 15.343], [7.811, 4.591, 16.53], [5.367, 10.058, 14.184], [6.453, 1.297, 12.7], [9.374, 6.218, 14.981], [1.43, 1.65, 15.378], [6.92, 2.664, 18.436], [5.159, 4.259, 16.873], [6.786, 4.933, 14.339], [9.847, 9.328, 19.147], [4.392, 0.474, 20.902], [10.072, 3.71, 15.472], [10.368, 7.814, 17.097], [7.71, 6.898, 13.378], [2.018, 0.186, 20.054], [5.607, 7.386, 18.116], [6.711, 5.523, 18.71], [4.25, 2.222, 18.749], [5.903, 0.722, 17.98], [10.252, 4.715, 13.01]]}, "structure_after_r2SCAN": {"cell_angstrom": [10.5, 10.5, 30.0], "elements": "Si Si O O Si O Si O O O O O Si O O O Si O O O O Si O O Si O O O O O Si O O O O O O Si O O Si O O O Si O O O O O O Si O Si O O O Si O Si Si O Si Si Si Si Si O Si O Si O O O O Hf O Hf O O Hf O O Hf Hf Hf O Hf Hf O Hf O O O O O O O O Hf Hf O O O Hf Hf O Hf O O O O O Hf O O Hf Hf O O O Hf O O O O O Hf O O O Hf Hf O O O O Hf Hf Hf O O O O Ac Ac Ac Ac O O Ac O O O O O O O Ac O Ce O O Ce O", "tags": "111011001010100101001111001110011000111011100111001000000111101000000110222122221111121121111222212122212212221121122211112111211122212211212121111111111111111111111", "positions_angstrom": [[0.326, 8.093, 11.012], [9.512, 4.209, 11.675], [9.498, 7.6, 10.228], [8.092, 8.083, 7.962], [0.165, 2.7, 9.294], [6.598, 7.248, 10.389], [3.524, 4.917, 7.987], [3.116, 3.634, 7.043], [0.815, 0.446, 12.447], [4.098, 6.416, 5.496], [4.153, 3.176, 11.83], [0.769, 2.7, 6.066], [1.273, 0.393, 10.859], [2.774, 8.664, 6.465], [2.64, 6.227, 7.628], [7.61, 1.69, 9.997], [5.498, 5.743, 6.128], [10.416, 3.93, 10.335], [1.29, 6.825, 5.54], [4.812, 10.078, 6.06], [5.591, 8.207, 12.468], [4.22, 4.469, 10.946], [8.251, 5.273, 11.404], [2.871, 0.691, 10.718], [6.309, 0.128, 6.254], [5.06, 5.32, 7.634], [3.897, 7.673, 10.437], [10.18, 8.571, 12.46], [3.391, 4.546, 9.541], [6.863, 2.955, 7.697], [2.055, 2.389, 7.022], [5.049, 1.71, 9.364], [3.87, 4.463, 20.2], [10.346, 6.828, 7.881], [1.585, 2.335, 8.581], [8.13, 5.674, 8.975], [9.982, 10.18, 14.526], [7.836, 1.567, 11.644], [4.024, 6.093, 18.184], [6.619, 6.899, 6.072], [9.921, 10.149, 12.927], [0.132, 1.344, 10.186], [5.27, 9.843, 10.5], [3.594, 10.123, 8.495], [2.75, 7.057, 6.234], [1.409, 6.914, 11.095], [3.668, 5.673, 11.939], [8.81, 2.812, 12.096], [6.418, 1.572, 5.494], [9.166, 7.465, 5.64], [8.702, 0.212, 12.023], [3.431, 10.082, 6.888], [10.021, 4.987, 6.129], [7.791, 7.989, 6.354], [2.642, 0.963, 6.524], [6.151, 4.342, 5.52], [6.517, 0.387, 7.839], [2.943, 7.116, 11.681], [0.97, 9.398, 10.312], [4.197, 0.382, 9.783], [0.153, 5.36, 14.416], [9.66, 3.036, 8.05], [7.108, 5.675, 10.25], [9.029, 7.041, 8.801], [10.364, 6.546, 6.27], [6.956, 3.012, 6.064], [6.589, 1.735, 8.724], [8.534, 3.008, 5.667], [9.867, 3.431, 6.475], [5.824, 4.753, 10.478], [5.339, 8.233, 10.895], [7.341, 9.453, 5.801], [5.789, 7.962, 23.948], [8.181, 9.711, 21.941], [2.981, 0.962, 23.895], [3.174, 5.374, 16.103], [5.46, 2.712, 22.137], [9.598, 0.958, 22.426], [5.788, 0.962, 23.948], [2.932, 9.713, 21.938], [8.538, 9.104, 15.983], [1.732, 4.859, 17.346], [9.323, 4.488, 20.282], [5.308, 4.413, 18.509], [0.199, 4.518, 18.563], [6.932, 9.711, 23.525], [9.31, 6.111, 18.198], [3.026, 2.464, 19.846], [4.347, 7.962, 22.421], [5.795, 1.397, 15.547], [3.336, 9.693, 19.695], [1.602, 6.039, 14.735], [6.728, 4.437, 20.118], [5.46, 6.211, 22.136], [2.931, 2.713, 21.939], [0.539, 0.959, 23.951], [2.931, 6.215, 21.939], [3.023, 10.712, 14.631], [8.229, 4.463, 23.9], [2.914, 6.391, 19.817], [1.684, 6.209, 23.526], [5.788, 4.463, 23.95], [0.209, 9.71, 22.138], [4.156, 7.918, 20.333], [6.934, 6.211, 23.526], [1.684, 2.71, 23.526], [2.842, 8.168, 12.867], [6.933, 2.711, 23.526], [0.539, 4.46, 23.954], [2.979, 4.462, 23.894], [9.377, 7.881, 20.279], [6.973, 8.092, 19.494], [8.181, 2.713, 21.942], [0.08, 7.834, 18.589], [0.754, 1.041, 16.79], [2.981, 7.962, 23.897], [9.596, 7.96, 22.426], [4.348, 4.463, 22.422], [6.967, 0.962, 19.553], [2.02, 8.282, 18.916], [0.991, 6.09, 19.592], [7.927, 6.214, 19.808], [0.209, 6.21, 22.139], [1.182, 2.992, 19.394], [7.374, 9.883, 17.399], [7.446, 9.344, 14.344], [0.208, 2.71, 22.141], [7.999, 2.799, 19.763], [3.086, 3.741, 14.943], [9.404, 2.882, 18.201], [0.54, 7.96, 23.951], [1.685, 9.708, 23.525], [9.596, 4.459, 22.427], [4.519, 9.697, 18.062], [8.23, 7.962, 23.901], [8.23, 0.96, 23.899], [3.909, 7.394, 15.926], [8.087, 9.776, 19.732], [4.348, 0.963, 22.423], [0.196, 1.207, 18.613], [5.459, 9.713, 22.135], [9.363, 1.12, 20.314], [8.181, 6.214, 21.941], [7.367, 7.456, 16.116], [5.28, 3.41, 13.986], [1.859, 8.627, 15.044], [7.955, 4.935, 16.21], [5.203, 10.278, 13.68], [6.495, 1.557, 12.498], [9.493, 6.466, 14.624], [1.396, 2.036, 14.824], [6.828, 3.076, 17.957], [5.141, 4.68, 16.4], [6.906, 5.102, 14.086], [9.795, 9.788, 18.629], [4.275, 0.924, 20.34], [10.271, 4.068, 15.326], [10.326, 8.23, 16.639], [7.663, 7.148, 13.233], [1.947, 0.635, 19.426], [5.582, 7.746, 17.451], [6.678, 5.946, 18.179], [4.159, 2.691, 18.227], [5.773, 1.115, 17.582], [10.474, 4.806, 12.819]]}, "run_times": ["melt and quench of 2 cells with the learned potential PET-MAD, 64 runs (165 atoms): 2,107 to 7,137 s each on 4 vCPUs (AMD EPYC, Intel Xeon).", "r²SCAN relaxation, 128 runs (165 atoms): 450 to 18,720 s each on 16 vCPUs (AMD EPYC, Intel Xeon).", "HSE06 single point, 4 runs (165 atoms): 809 to 3,202 s each on 16 vCPUs (AMD EPYC, Intel Xeon)."]}